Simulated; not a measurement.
{"formula": "ErMoO4F", "space_group": "P2_1/c", "property": "refractive index and optical absorption", "method": {"name": "r²SCAN by independent particles, moved to HSE06's gap, without excitons, local fields, phonons or spin–orbit coupling", "program": "our DFT code"}, "notes": ["The 4f electrons of Er are held in the core, so every transition from or to them is missing, and the real crystal can absorb light below these onsets.", "The onsets share the error of HSE06's gap. In our tests on 35 oxides of early transition metals to which it gave over 4 eV, HSE06's gap was always wider than the measured one, mostly an edge of absorption, by 1.0 eV on average.", "Coordinates of k are in the reciprocal axes of the conventional cell.", "The remaining notes are on the crystal's structure and ground state.", "Er is calculated as trivalent, with its 4f electrons held in the core, so their moment and levels are left out. Its PAW file is pslibrary's, regenerated with an added f projector that was set by agreement with VASP.", "The gap in r²SCAN is usually too narrow, but the 4f levels that are left out, above all Pr's and Tb's, can really lie inside a wide gap, and make the real one narrower still."], "structure": {"cell": {"a": 5.161, "b": 12.183, "c": 6.587, "beta": 113.22}, "sites": [["Er", "4e", 0.1388, 0.0506, 0.3006], ["Mo", "4e", 0.4221, 0.1437, 0.871], ["O", "4e", 0.1905, 0.0651, 0.9625], ["O", "4e", 0.2602, 0.6536, 0.4039], ["O", "4e", 0.3081, 0.2219, 0.2945], ["O", "4e", 0.4976, 0.069, 0.6628], ["F", "4e", 0.0427, 0.5984, 0.9623]], "relaxed_in": "r²SCAN", "starting_structure": "a calculated one from the Materials Project"}, "values": {"refractive_index_at_long_wavelengths": 1.96, "electronic_permittivity": 3.85, "refractive_index_at_589_nm": 2.01, "refractive_index_at_589_nm_by_polarisation": {"at 26° from c": 1.96, "at 49° from a": 2.02, "along b": 2.04}, "birefringence_at_long_wavelengths": 0.069, "birefringence_at_589_nm": 0.076, "abbe_number": 31, "onset_of_direct_absorption_at_1_per_μm_eV": 5.37, "onset_above_band_gap_eV": 0.13, "onset_of_direct_absorption_at_10_per_μm_eV": 5.43, "direct_absorption_at_589_nm_per_μm": 0, "efficiency_of_an_ideal_solar_cell_0.5_μm_thick_by_direct_absorption_percent": 0.0}, "ground_state": {"method": "r²SCAN", "program": "our DFT code", "energy_above_hull_meV_per_atom": 0, "magnetic_order_without_4f_moments": "none"}, "notes_on_the_results": {"notes": ["Every transition is moved up by 1.10 eV, which makes the least direct gap 5.37 eV, as in HSE06. The band gap in HSE06 is 5.24 eV, and without phonons nothing is absorbed between the two.", "The transition across r²SCAN's least direct gap, at a point near k = (0.1, 0.11, −0.5), is weak: its Kane energy 2|p|²/m is 0.23 eV, as a mean over polarisations. That is summed over the 2 transitions within about 0.03 eV of the lowest. The first transition at that point whose mean Kane energy is 1 eV or more lies 0.46 eV higher. But absorption is strong just above that gap, so the transition across the least direct gap doesn't describe the edge.", "The polarisations' onsets lie close together: their spread, from where one reaches 1 per μm to where all do, is 0.01 eV.", "Up to 12 eV, the mean ε₂, smoothed, has peaks of 5.5 at 6.1 eV and 5.1 at 10.2 eV."], "on_the_method": {"known_error": "We have no test with 4f electrons held in the core, and in our tests on 54 other crystals with direct gaps over 1.2 eV, it missed the refractive index measured below the gap by 3% on average."}}, "run_times": {"this_property": ["Our DFT code, HSE06 single point with band energies (28 atoms, 18 k-points, bands at 7 k-points): 4.8 min on 16 vCPUs (AMD EPYC).", "Our DFT code, r²SCAN single point with independent-particle optics (28 atoms, 48 k-points, 123 empty bands): 19 min on 4 vCPUs (AMD EPYC).", "Our DFT code, r²SCAN single point with independent-particle optics (28 atoms, 48 k-points, 1 k-point for the optics, 88 empty bands): 21 s on 16 vCPUs (AMD EPYC).", "Together these used 2.6 vCPU-hours."]}}